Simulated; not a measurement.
{"formula": "Gd2OS2", "space_group": "P2_1/c", "property": "Bader charges", "method": {"name": "r²SCAN, with Bader's analysis of the density", "program": "our DFT code", "known_error": "In our tests on over 100 crystals, our DFT code's and VASP's mean charges of an element differed by 0.01 e in the median, and by about 0.3 e at most, in perchlorates, where our DFT code's match a calculation with all the electrons."}, "notes": ["Sites are numbered by element in the order of the structure's list, and are given only where an element's atoms differ by 0.05 e or more.", "A Bader charge is not an oxidation state: in a salt it's usually smaller, and in an alloy it also counts how the atoms share the space.", "Our own script averages the atoms' charges, and gives any maximum of the density on a bond between two like atoms of a non-metal or metalloid to those atoms.", "The remaining notes are on the crystal's structure and ground state.", "The gap in r²SCAN is typically 20 to 30% too narrow, by our tests.", "r²SCAN can choose the wrong magnetic order, or give one to a crystal that really has none."], "caution": "The crystal's structure or ground state is in some doubt; see the notes after the results.", "structure": {"cell": {"a": 8.356, "b": 6.999, "c": 6.928, "beta": 99.21}, "sites": [["Gd", "4e", 0.0777, 0.1406, 0.3178], ["Gd", "4e", 0.3619, 0.5545, 0.2492], ["O", "4e", 0.117, 0.0871, 0.6492], ["S", "4e", 0.1784, 0.6384, 0.5704], ["S", "4e", 0.4227, 0.2237, 0.47]], "relaxed_in": "r²SCAN", "starting_structure": "a measured one from the Crystallography Open Database"}, "values": {"mean_charges_e": {"Gd": 2.02, "O": -1.38, "S": -1.33}, "charges_of_unlike_sites_e": {"Gd1": 2.05, "Gd2": 1.98}, "mean_basin_volumes_Å3": {"Gd": 15.9, "O": 13.0, "S": 27.6}}, "ground_state": {"method": "r²SCAN", "program": "our DFT code", "energy_above_hull_meV_per_atom": 4, "magnetic_order": "antiferromagnetic", "kind_of_order_is_decided_in_this_method": false}, "notes_on_the_results": {"notes": ["The remaining notes are on the crystal's structure and ground state.", "The magnetic order is undecided, since the lowest states are too close to rank with confidence."]}, "run_times": {"this_property": ["Our DFT code, r²SCAN single point with Bader charges (40 atoms, 56 k-points, spin-polarised): 2.3 min on 16 vCPUs (AMD EPYC)."]}}